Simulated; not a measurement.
{"formula": "SrAuIn3", "space_group": "I4mm", "property": "relaxed structure and formation energy", "method": {"name": "r²SCAN", "program": "our DFT code", "known_error": "On alloys and other crystals with few anions or none in our tests, it missed measured formation enthalpies by 0.05 eV per atom and volumes by 1.5% on average. Its competing phases and elements may have used one too. Put on one zero, their energies agreed within 0.13 meV per atom in nine of ten, but about one magnetic run in fifty ended in another state."}, "notes": ["A learned potential took the relaxation's first steps, and DFT finished it. No distortion of lower symmetry was looked for, except any that an order of spins or orbitals brings, so the crystal may be unstable against one.", "The values with spin–orbit coupling rest on a further run, with no atom moved. All the others leave it out. In our tests on six compounds, our DFT code and VASP differed by 0.01 eV per atom on average in the coupling's effect on the formation energy.", "The hull is built from a list of measured and predicted phases of these elements, in the same method. Most of those were relaxed by a learned potential and then loosely by DFT, which in a few left the potential's cell as it was.", "In our tests the cohesive energies of 22 transition metals missed by 0.4 eV per atom on average, and a compound carries its elements' errors in proportion.", "The states at the Fermi level are averaged over about 0.1 eV.", "A label such as In1 counts that element's sites, in the structure's order.", "The formation energy is relative to fcc Sr (ferromagnetic in r²SCAN, unlike the real metal; the moments lower that metal by about 8 meV per Sr atom), fcc Au and tetragonal In.", "Our list of phases has no other structure of this formula, so none was compared.", "The relaxed crystal is itself among the listed phases, one from the Materials Project."], "structure": {"cell": {"a": 4.619, "c": 12.396}, "sites": [["Sr", "2a", 0, 0, 0], ["Au", "2a", 0, 0, 0.3964], ["In", "2a", 0, 0, 0.6135], ["In", "4b", 0, 0.5, 0.2652]], "relaxed_in": "r²SCAN", "before_relaxation": {"source": "a calculated one from the Materials Project", "space_group": "I4mm", "cell": {"a": 4.6, "c": 12.503}, "sites": [["Sr", "2a", 0, 0, 0], ["Au", "2a", 0, 0, 0.3991], ["In", "2a", 0, 0, 0.6149], ["In", "4b", 0, 0.5, 0.2669]]}}, "values": {"formation_energy_eV_per_atom": -0.565, "energy_above_hull_meV_per_atom": 0, "cohesive_energy_eV_per_atom": 3.05, "band_gap_eV": 0.0, "states_at_fermi_level_per_eV_per_atom": 0.37, "unenhanced_sommerfeld_coefficient_mJ_per_K2_per_mol_of_atoms": 0.87, "density_g_per_cm3": 7.9, "volume_Å3_per_atom": 26.45, "magnetic_order": "none", "formation_energy_with_spin_orbit_eV_per_atom": -0.577, "band_gap_with_spin_orbit_eV": 0.0, "states_at_fermi_level_with_spin_orbit_per_eV_per_atom": 0.37, "dimensions_of_bonding": 3, "is_polar": true, "nearest_neighbours_Å": {"Au–In": 2.69, "Sr–Au": 3.51}, "neighbours": {"Sr": "4 Au at 3.51 Å and 12 In (4 at 3.56, 4 at 3.72 and 4 at 4.02 Å)", "Au": "5 In (1 at 2.69 and 4 at 2.82 Å) and 4 Sr at 3.51 Å", "In1": "1 Au at 2.69 Å, 4 In at 2.98 Å and 4 Sr at 3.56 Å", "In2": "2 Au at 2.82 Å, 6 In (2 at 2.98 and 4 at 3.27 Å) and 4 Sr (2 at 3.72 and 2 at 4.02 Å)"}, "lowest_mixture_of_other_formulas": [{"formula": "Sr2AuIn7", "space_group": "P4mm", "share_of_atoms": 0.579, "formation_energy_eV_per_atom": -0.49, "structure_is_by_analogy": true}, {"formula": "Sr2Au3In4", "space_group": "P-62m", "share_of_atoms": 0.284, "formation_energy_eV_per_atom": -0.649, "structure_is_from": "the Materials Project"}, {"formula": "Sr4Au9In13", "space_group": "P-6m2", "share_of_atoms": 0.137, "formation_energy_eV_per_atom": -0.555, "structure_is_from": "the Materials Project"}], "energy_above_that_mixture_meV_per_atom": -21}, "notes_on_the_results": {"notes": ["No moments survive from a start with parallel spins."]}, "run_times": {"relaxation_and_ground_state": ["The learned potential PET-MAD, first guess at the structure, which DFT may not use (5 atoms): 11 s on 4 vCPUs (Intel Xeon).", "Our DFT code, r²SCAN single point, 4 runs (5 atoms): from 7 s (243 k-points, light settings) to 13 s (800 k-points) on 4 vCPUs (AMD EPYC), summing to 40 s.", "Our DFT code, r²SCAN relaxation (5 atoms, 288 k-points, 5 steps): 17 s on 4 vCPUs (AMD EPYC).", "Our DFT code, r²SCAN relaxation (5 atoms, 800 k-points, 4 steps): 10 s on 16 vCPUs (AMD EPYC).", "Our DFT code, r²SCAN single point with band energies (5 atoms, 400 k-points, bands at 153 k-points): 27 s on 4 vCPUs (AMD EPYC).", "Our DFT code, r²SCAN single point with density of states (5 atoms, 147 k-points, 1,176-point k-mesh for the density of states): 16 s on 4 vCPUs (AMD EPYC).", "Our DFT code, r²SCAN+SOC single point with density of states (5 atoms, 147 k-points, 1,176-point k-mesh for the density of states): 18 s on 16 vCPUs (AMD EPYC).", "Together these used 15 vCPU-minutes."]}}